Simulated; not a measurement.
{"material": "amorphous Ge₃₉Te₃₃Se₂₈", "nominal_atomic_percent": {"Ge": 39.0, "Se": 28.0, "Te": 33.0}, "how_its_cells_were_made": "A learned potential (a NEP) cooled 6 melts of about 100 atoms (starting temperature 1200 K) at 0.7 K/ps, under 0.3 GPa, and another, PET-MAD, annealed them. VASP, in r²SCAN+rVV10 without spin, then relaxed each glass's atoms and volume at 0 K. The melts were cooled under a load, which was chosen to bring six trial glasses near their measured densities. So fast a quench leaves more disorder than a real glass has, and the composition may really crystallise or unmix.", "cell": "Number 4 of 6. One cell's values scatter about the glass's.", "atoms_in_the_cell": {"Ge": 39, "Se": 28, "Te": 33}, "structure": {"method": "A learned potential's quench, last relaxed in r²SCAN+rVV10 by our DFT code.", "cubic_cell_side_angstrom": 14.521, "positions_angstrom": {"Ge": [[6.52, 12.23, 2.47], [14.1, 13.5, 12.16], [2.1, 0.5, 10.37], [13.44, 8.65, 3.88], [1.37, 3.38, 1.52], [7.78, 6.83, 2.49], [11.58, 7.42, 12.76], [5.52, 2.94, 10.22], [12.88, 6.6, 0.62], [9.3, 3.79, 11.92], [4.67, 8.53, 8.95], [7.59, 8.72, 4.07], [9.96, 4.46, 5.48], [11.36, 1.8, 7.57], [9.3, 14.1, 2.01], [4.33, 6.42, 6.14], [4.72, 4.65, 3.25], [11.01, 0.71, 10.78], [5.92, 2.86, 6.9], [1.82, 10.47, 12.38], [9.22, 9.9, 7.34], [13.15, 5.23, 2.96], [2.19, 13.73, 5.47], [3.83, 11.88, 11.63], [12.83, 1.25, 3.96], [11.31, 6.42, 10.51], [6.81, 14.4, 14.17], [12.51, 9.43, 9.18], [5.87, 0.87, 3.6], [0.65, 6.87, 9.08], [2.09, 0.42, 14.22], [13.6, 13.77, 7.59], [3.92, 6.7, 12.81], [10.23, 9.3, 1.6], [0.64, 11.06, 4.72], [5.34, 10.24, 6.17], [9.88, 11.03, 10.91], [7.03, 11.59, 9.14], [7.75, 6.83, 13.34]], "Se": [[1.75, 11.71, 6.71], [9.44, 5.04, 9.93], [0.5, 1.21, 12.27], [10.08, 6.87, 2.1], [10.97, 7.73, 8.53], [11.26, 2.53, 12.37], [11.74, 13.4, 12.26], [7.82, 12.04, 6.98], [7.84, 13.6, 3.97], [11.87, 3.99, 7.01], [3.33, 8.62, 6.8], [3.91, 6.81, 3.69], [0.81, 4.31, 3.61], [14.47, 8.84, 7.92], [11.49, 0.16, 5.85], [9.34, 5.1, 13.88], [8.08, 9.53, 9.68], [8.28, 1.42, 0.99], [12.87, 10.59, 5.15], [12.75, 9.1, 1.63], [6.35, 7.38, 0.68], [6.14, 6.66, 11.61], [0.59, 1.17, 1.52], [1.09, 13.0, 3.44], [12.99, 1.16, 9.26], [4.06, 14.25, 11.73], [1.28, 9.02, 3.71], [12.82, 6.65, 4.94]], "Te": [[1.72, 5.42, 7.17], [6.09, 4.87, 8.56], [9.62, 10.28, 4.15], [5.38, 9.99, 3.28], [9.11, 1.15, 8.69], [8.3, 2.13, 5.93], [0.84, 12.44, 14.21], [3.95, 3.55, 1.02], [0.65, 12.64, 9.96], [11.8, 13.86, 2.27], [7.14, 2.35, 12.15], [5.29, 0.91, 8.55], [4.41, 11.35, 9.02], [9.34, 8.83, 12.97], [7.3, 4.4, 3.16], [0.27, 4.45, 13.91], [7.04, 8.02, 6.49], [3.25, 3.63, 11.33], [3.92, 3.03, 5.15], [7.86, 13.01, 11.12], [2.58, 7.96, 10.65], [13.66, 5.16, 10.3], [0.97, 6.99, 0.16], [4.7, 13.85, 1.52], [3.74, 9.34, 14.05], [0.84, 1.16, 6.49], [8.31, 12.12, 0.51], [11.27, 11.65, 8.49], [13.12, 9.33, 11.7], [4.79, 13.71, 5.5], [5.91, 10.83, 12.84], [2.08, 3.08, 8.81], [11.13, 3.35, 3.21]]}}, "density": {"method": "The volume that VASP's r²SCAN+rVV10 gave after the learned potential's quench.", "known_error": "It was about 4% under the measured density in 32 chalcogenide glasses and films.", "g_per_cm3": 5.02}, "thermal_conductivity": {"method": "Calculated by the harmonic theory of Allen and Feldman, in r²SCAN+rVV10 without spin, by our plane-wave PAW DFT code. That relaxed the cell's atoms again at its volume, to 0.003 eV/Å, and found its force constants by perturbation theory, at 300 eV and Γ. They were interpolated to 4×4×4 wavevectors. The long-ranged forces of the Born charges are left out in this cell, where the filled and empty levels at that k-point, which may be a defect's, lie within 0.5 eV, and the levels there are smeared by 0.05 eV. A mode's diffusivity sums its couplings to the others by the heat flux, and we gave that sum's delta function a Gaussian's standard deviation of 0.35 meV, which is four spacings of the lower half of the modes. The modes have Bose–Einstein statistics, and the structure is frozen at every temperature. Anharmonicity, the long free paths of sound waves, any electrons' heat and a film's interfaces are left out.", "known_error": "It usually reads low, and it failed its check on changes. For about 35 chalcogenide glasses and films at room temperature, it gave a median of about 0.75 of the measured value, and 0.6 to 1.15 for eight in ten. Most bulk selenides read about 0.7, as did Ge₂Sb₂Te₅, the best-measured film, while one laboratory's films and two Te-rich glasses mostly read high. It followed the changes among bulk Ge–Ga–Se glasses, but among like tellurides it did worse than assuming none. Other temperatures are unchecked, and many such glasses soften or crystallise below 600 K.", "at_300_k_w_per_m_k": 0.144, "along_x_y_and_z_at_300_k_w_per_m_k": [0.163, 0.137, 0.134], "by_temperature_w_per_m_k": {"100 K": 0.133, "150 K": 0.14, "200 K": 0.142, "250 K": 0.144, "300 K": 0.144, "400 K": 0.145, "500 K": 0.146, "600 K": 0.146}}, "run_times": ["r²SCAN+rVV10 relaxation, perturbation theory and Allen–Feldman sums in our DFT code (100 atoms): 927 s on 16 vCPUs (AMD EPYC)."]}